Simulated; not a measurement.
{"formula": "TaS2", "space_group": "P6_3/mmc", "property": "one free layer's structure and bands, and the energy to peel it off the crystal", "of": {"layer": "kind 2 of 2"}, "method": {"name": "r²SCAN+rVV10, with HSE06 for the gap that is marked so", "program": "dft", "known_error": "Layers with moments or a Hubbard U are all but untested against measurement, and in our tests of r²SCAN+rVV10 on others its exfoliation energies lay within the wide scatter of measurements for three crystals and 35% under the one measurement for a fourth, the gaps of 11 monolayers were on average a fifth narrower than tunnelling spectra give on a substrate (which itself narrows them), and the ionisation energies of three dichalcogenides were within 0.15 eV of the usual values on a substrate, so that with the narrow gaps their affinities came out 0.4 to 0.6 eV too large, while wide-gap BN's ionisation energy was 1.5 eV too small. Those tests were all without HSE06."}, "notes": ["The gap is called direct or indirect in the zone of the layer's magnetic cell.", "X lies along the layer's a, and Y along its b.", "The layer's other figures leave out spin–orbit coupling.", "The free layer keeps the order of spins that it has within the crystal, and no other was tried.", "The crystal's spins or orbitals distort it. The bulk structure given here averages that out, but the layer keeps it, and its strain and contacts are counted from the distorted crystal.", "The crystal has layers of more than one kind, which stay unlike when they are free, so the energies and the spacing are their means.", "The shortest contact between the crystal's layers is S–S.", "The layer was relaxed with about 14 Å of vacuum between its images, keeping its symmetry, and wasn't tested for distortions or unstable vibrations. Its cell is converged to about 0.3% by its stress, with any steps made between relaxations in fixed cells.", "The space group and the ground state are the bulk crystal's, as are the sizes of the errors in the later notes, though their warnings about the method hold for the layer too.", "The remaining notes are on the crystal's structure and ground state.", "r²SCAN+rVV10 can give a metal moments that are too large, or that the real one lacks, and can choose the wrong order."], "caution": "Some of these results are doubtful; see the notes after them.", "structure": {"free_layer": {"layer_group_in_its_standard_setting": "p-6m2", "cell": {"a": 3.326, "b": 11.517, "gamma": 90.0}, "columns": ["element", "x", "y", "height_Å", "moment_within_its_sphere_μB"], "atoms": [["Ta", 0.0, 0.1667, 0.0, 0.34], ["Ta", 0.0, 0.6667, 0.0, -0.34], ["Ta", 0.5, 0.4167, 0.0, 0.09], ["Ta", 0.5, 0.9167, 0.0, -0.09], ["S", 0.0, 0.0009, -1.558, 0.01], ["S", 0.0, 0.5009, -1.558, -0.01], ["S", 0.5, 0.2509, -1.558, 0.01], ["S", 0.5, 0.7509, -1.558, -0.01], ["S", 0.0, 0.0009, 1.558, 0.01], ["S", 0.0, 0.5009, 1.558, -0.01], ["S", 0.5, 0.2509, 1.558, 0.01], ["S", 0.5, 0.7509, 1.558, -0.01]], "relaxed_in": "r²SCAN+rVV10"}, "bulk_crystal": {"cell": {"a": 3.344, "c": 23.962}, "sites": [["Ta", "2a", 0, 0, 0], ["Ta", "2b", 0, 0, 0.25], ["S", "4f", "1/3", "2/3", 0.0637], ["S", "4f", "1/3", "2/3", 0.6854]], "relaxed_in": "r²SCAN+rVV10", "starting_structure": "a calculated one from the Materials Cloud three-dimensional crystals database, as copied in the data set Massive Atomic Diversity"}}, "values": {"exfoliation_energy_meV_per_Å2": 24.2, "exfoliation_energy_meV_per_atom": 78, "layer_band_gap_eV": 0.22, "layer_gap_is_direct": null, "layer_least_direct_gap_eV": 0.28, "layer_least_direct_gap_at": "Γ", "layer_band_gap_hse06_eV": 0.58, "layer_band_gap_with_spin_orbit_eV": 0.08, "layer_ionisation_energy_eV": 6.13, "layer_electron_affinity_eV": 5.91, "layer_magnetic_order": "antiferromagnetic", "layer_thickness_between_outermost_nuclei_Å": 3.12, "layer_strain_when_freed_percent": {"least": -0.6, "greatest": -0.5}, "layer_spacing_in_the_crystal_Å": 5.99, "shortest_contact_between_layers_Å": 3.5}, "ground_state": {"method": "r²SCAN+rVV10", "program": "dft", "energy_above_hull_meV_per_atom": 0, "magnetic_order": "antiferromagnetic"}, "notes_on_the_results": {"notes": ["The layer's gap comes out indirect, with its valence top at Γ and its conduction bottom at a point 0.8 of the way from Γ to X, but by under 0.1 eV, too little for the method to settle.", "In HSE06, by the DFT code, at the same positions and without spin–orbit coupling, the layer's gap is 0.58 eV. The crystal's gap in HSE06 is zero.", "In the DFT code's r²SCAN+rVV10, the layer's gap is 0.08 eV with spin–orbit coupling and 0.22 eV without. The gaps alone don't show whether it has inverted the bands. The run with it was started with the spins along the layer's normal.", "The cell given is the layer's magnetic one, with 4 times the area of its chemical cell.", "r²SCAN can give a metal moments that the real one lacks, so the layer's may be false, and so may the gap that it has with them.", "The remaining notes are on the crystal's structure and ground state.", "In its magnetic order, a distortion shifts atoms by up to 0.01 Å, which is averaged out in the structure that is given."]}, "run_times": {"this_property": ["r²SCAN+rVV10 single point, 9 runs (spin-polarised): from 26 s (12 atoms, 85 k-points, cell with vacuum) to 25 min (48 atoms, 255 k-points) on 16 vCPUs, summing to 73 min.", "r²SCAN+rVV10 single point (48 atoms, 255 k-points, spin-polarised): 9.1 min on 32 vCPUs (AMD EPYC).", "r²SCAN+rVV10 single point, 3 runs (cell with vacuum): from 6 s (3 atoms, 289 k-points) to 99 s (12 atoms, 24 k-points, spin-polarised) on 4 vCPUs, summing to 3.0 min.", "r²SCAN+rVV10 relaxation in a fixed cell, 8 runs (12 atoms, 85 k-points, cell with vacuum, 4 steps): from 22 s to 4.4 min (spin-polarised) on 16 vCPUs, summing to 14 min.", "r²SCAN+rVV10 single point with band energies (3 atoms, 289 k-points, bands at 168 k-points, cell with vacuum): 9 s on 4 vCPUs (AMD EPYC).", "r²SCAN+rVV10 single point with band energies, 6 runs (12 atoms, 30 k-points, spin-polarised, cell with vacuum): from 36 s (bands at 27 k-points) to 77 s (bands at 63 k-points) on 16 vCPUs (AMD EPYC), summing to 5.2 min.", "HSE06 single point with band energies, 4 runs (10 k-points, spin-polarised): from 2.4 min (12 atoms, bands at 4 k-points, cell with vacuum) to 38 min (48 atoms, bands at 8 k-points) on 32 vCPUs, summing to 62 min.", "PBEsol+U single point, 4 runs (6 k-points, spin-polarised): from 9 s (12 atoms, cell with vacuum) to 2.5 min (48 atoms) on 4 vCPUs, summing to 5.8 min.", "PBEsol+U single point (48 atoms, 6 k-points, spin-polarised): 57 s on 16 vCPUs (AMD EPYC).", "HSE06 single point (12 atoms, 10 k-points, spin-polarised, cell with vacuum): 78 s on 32 vCPUs (AMD EPYC).", "PBEsol+U search for the lowest filling of the orbitals (48 atoms, 6 k-points, spin-polarised, light settings): 39 min on 16 vCPUs (Intel Xeon).", "r²SCAN+rVV10+SOC single point with band energies, 2 runs (12 atoms, 24 k-points, cell with vacuum): 3.1 min (bands at 14 k-points) and 6.3 min (with a search for the band edges) on 16 vCPUs (AMD EPYC).", "Together these used 77 vCPU-hours."]}}